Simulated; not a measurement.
{"formula": "Sn3Sb", "space_group": "Imm2", "property": "relaxed structure and formation energy", "method": {"name": "r²SCAN+rVV10", "program": "dft"}, "notes": ["A learned potential took the relaxation's first steps, and DFT finished it. No distortion of lower symmetry was looked for, except any that an order of spins or orbitals brings, so the crystal may be unstable against one.", "The values with spin–orbit coupling rest on a further run, with no atom moved. All the others leave it out.", "The hull is built from a list of measured and predicted phases of these elements, in the same method. Most of those were relaxed by a learned potential and then loosely by DFT, which in a few left the potential's cell as it was.", "The states at the Fermi level are averaged over about 0.1 eV.", "A label such as Sn1 counts that element's sites, in the structure's order.", "The formation energy is relative to grey Sn and rhombohedral Sb."], "caution": "Some of these results are doubtful; see the notes after them.", "structure": {"cell": {"a": 5.815, "b": 12.109, "c": 3.15}, "sites": [["Sn", "2a", 0, 0, 0], ["Sn", "4d", 0, 0.2482, 0.1563], ["Sb", "2b", 0, 0.5, 0.2305]], "relaxed_in": "r²SCAN+rVV10", "before_relaxation": {"source": "a calculated one from the Alexandria database", "space_group": "Imm2", "cell": {"a": 5.594, "b": 12.328, "c": 3.305}, "sites": [["Sn", "2a", 0, 0, 0], ["Sn", "4d", 0, 0.2486, 0.0998], ["Sb", "2b", 0, 0.5, 0.0918]]}}, "values": {"formation_energy_eV_per_atom": 0.081, "energy_above_hull_meV_per_atom": 88, "cohesive_energy_eV_per_atom": 3.22, "band_gap_eV": 0.0, "states_at_fermi_level_per_eV_per_atom": 0.42, "unenhanced_sommerfeld_coefficient_mJ_per_K2_per_mol_of_atoms": 0.98, "density_g_per_cm3": 7.16, "volume_Å3_per_atom": 27.72, "magnetic_order": "none", "formation_energy_with_spin_orbit_eV_per_atom": 0.084, "band_gap_with_spin_orbit_eV": 0.0, "states_at_fermi_level_with_spin_orbit_per_eV_per_atom": 0.42, "dimensions_of_bonding": 3, "is_polar": true, "nearest_neighbours_Å": {"Sn–Sb": 3.03, "Sn–Sn": 3.05}, "neighbours": {"Sn1": "2 Sb at 3.03 Å and 4 Sn (2 at 3.05 and 2 at 3.15 Å)", "Sn2": "7 Sn (1 at 3.05, 2 at 3.15 and 4 at 3.31 Å) and 1 Sb at 3.06 Å", "Sb": "4 Sn (2 at 3.03 and 2 at 3.06 Å) and 2 Sb at 3.15 Å"}, "lowest_mixture_of_other_formulas": [{"formula": "SnSb", "space_group": "C2/m", "share_of_atoms": 0.5, "formation_energy_eV_per_atom": -0.014, "structure_is_by_analogy": true}, {"formula": "Sn", "share_of_atoms": 0.5}], "energy_above_that_mixture_meV_per_atom": 88}, "notes_on_the_results": {"notes": ["The crystal's relaxation moved far from the starting structure.", "Another structure of this formula, one from the Materials Project in space group C222, lies 5 meV per atom below the crystal, which counts as a tie, and has nearly the same volume.", "No moments survive from a start with parallel spins."], "on_the_method": {"known_error": "On compounds with a large volume per atom in our tests, it missed measured formation enthalpies by 0.06 eV per atom and volumes by 1.7% on average. Its competing phases and elements may have used any of our builds. Put on one zero, their energies agreed within 0.13 meV per atom in nine of ten, but about one magnetic run in fifty ended in another state."}}, "run_times": {"relaxation_and_ground_state": ["The learned potential PET-MAD, first guess at the structure, which DFT may not use (4 atoms): 11 s on 4 vCPUs (AMD EPYC).", "r²SCAN+rVV10 single point, 3 runs (4 atoms): from 10 s (288 k-points, light settings) to 19 s (288 k-points, spin-polarised, light settings) on 4 vCPUs (Intel Xeon), summing to 42 s.", "r²SCAN+rVV10 relaxation, 2 runs (4 atoms, 7 steps): 15 s (432 k-points) and 34 s (2,160 k-points) on 16 vCPUs (Intel Xeon).", "r²SCAN+rVV10 single point with band energies (4 atoms, 480 k-points, bands at 371 k-points): 7 s on 16 vCPUs (Intel Xeon).", "r²SCAN+rVV10 single point with density of states (4 atoms, 1,296 k-points): 17 s on 16 vCPUs (Intel Xeon).", "r²SCAN+rVV10+SOC single point with density of states (4 atoms, 1,296 k-points): 67 s on 16 vCPUs (Intel Xeon).", "Together these used 41 vCPU-minutes."]}}